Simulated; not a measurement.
{"formula": "LiGaSi2O6", "space_group": "C2/c", "property": "surface energy and band edges", "of": {"face": "(0 0 1)", "termination": "O, with O at 0.49 Å and O at 0.62 Å beneath it as cut"}, "method": {"name": "r²SCAN on a slab", "program": "dft"}, "notes": ["The cut breaks 4.9 Ga–O (1.99 Å), 4.9 Li–O (2.15 Å) and 4.9 Si–O (1.63 Å) bonds per nm², for the two new faces together.", "The slab is bare and stoichiometric. A learned potential (PET-OMat) chose its cut and starting positions, from which r²SCAN relaxed it, with its middle held.", "The remaining notes are on the crystal's structure and ground state.", "The gap in r²SCAN is typically 20 to 30% too narrow, by our tests."], "caution": "Some of these results are doubtful; see the notes after them.", "structure": {"cell": {"a": 9.563, "b": 8.594, "c": 5.274, "beta": 110.34}, "sites": [["Li", "4e", 0, 0.243, 0.25], ["Ga", "4e", 0, 0.5987, 0.25], ["Si", "8f", 0.2026, 0.0912, 0.7383], ["O", "8f", 0.114, 0.4159, 0.1444], ["O", "8f", 0.133, 0.2616, 0.6707], ["O", "8f", 0.1432, -0.0034, 0.4537]], "relaxed_in": "r²SCAN", "starting_structure": "a measured one from the Crystallography Open Database", "slab": {"atoms": 60, "thickness_A": 14.8, "surface_cell": {"a": 6.43, "b": 6.43, "gamma": 96.1}}}, "values": {"surface_energy_J_per_m2": null, "ionisation_energy_eV": null, "electron_affinity_eV": null}, "ground_state": {"method": "r²SCAN", "program": "dft", "energy_above_hull_meV_per_atom": 13, "magnetic_order": "none"}, "notes_on_the_results": {"notes": ["More than 3.5 Å below the face, neighbouring atoms move 0.6 Å against each other as the slab relaxes, so it may no longer be a piece of this crystal. So its figures are unreliable, and none is given as a value."], "on_the_method": {"known_error": "None applies, since it gives no value."}}, "run_times": {"this_property": ["The learned potential PET-OMat, first guess at the structure, which DFT may not use (20 atoms): 9 s on 4 vCPUs (AMD EPYC).", "The learned potential PET-OMat, screening and relaxations of candidate slabs, 4 runs: from 4.4 min (at most 128 atoms, 1 face) to 11 min (at most 128 atoms, 14 faces) on 16 vCPUs, summing to 26 min.", "r²SCAN relaxation in a fixed cell, 7 runs (cell with vacuum): from 10 s (40 atoms, 12 k-points, 5 steps) to 68 s (100 atoms, 8 k-points, 11 steps) on 16 vCPUs (AMD EPYC), summing to 3.9 min.", "r²SCAN single point, 9 runs (cell with vacuum): from 13 s (60 atoms, 6 k-points) to 43 s (100 atoms, 12 k-points) on 16 vCPUs (AMD EPYC), summing to 3.5 min.", "r²SCAN single point, 4 runs: from 10 s (20 atoms, 4×4×4 k-mesh) to 18 s (40 atoms, 6 k-points, cell with vacuum) on 4 vCPUs (AMD EPYC), summing to 54 s.", "r²SCAN single point with band energies, 3 runs (cell with vacuum): from 32 s (60 atoms, 16 k-points, bands at 29 k-points) to 2.1 min (100 atoms, 12 k-points, bands at 22 k-points) on 16 vCPUs (AMD EPYC), summing to 3.8 min.", "r²SCAN single point with band energies, 2 runs (20 atoms, bands at 1 k-point): 8 s (30 k-points) and 9 s (36 k-points) on 4 vCPUs (AMD EPYC).", "HSE06 single point with band energies (20 atoms, 30 k-points, bands at 1 k-point): 13 s on 16 vCPUs (AMD EPYC).", "HSE06 single point, 2 runs (6 k-points, cell with vacuum): 36 s (40 atoms) and 66 s (60 atoms) on 16 vCPUs (AMD EPYC).", "Together these used 10 vCPU-hours.", "These runs were for 4 cuts of its faces together."]}}